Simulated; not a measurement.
{"material": "amorphous HfO₂", "defect": "W in place of Hf", "method": "These results are calculated by density functional theory, in the hybrid HSE06 unless a key names another functional. The film is modelled by 6 periodic cells, with no surface, which were chosen from 12 for a low energy and a wide gap. First the learned potential PET-MAD-S 1.6 quenched them from the melt at about 70 K/ps, with springs to keep hot anions from pairing. r²SCAN then aged each by keeping whichever of over 100 local disturbances lowered it, and r²SCAN+rVV10 relaxed it to zero stress. Plain r²SCAN then relaxed its atoms once more. Each site is a random Hf atom of a cell. The film only relaxes about the defect, and isn't melted or annealed with it, so an impurity that was there during growth may be bonded otherwise. Our plane-wave PAW DFT code relaxed each charge at fixed volume and spin, first in r²SCAN (500 eV) from distorted starts and from the neighbouring charges' structures, and then in HSE06 (450 eV) from the best of those, at Γ. Spin–orbit coupling and zero-point motion are left out. Charged cells have Kumagai and Oba's correction, and vertical levels that of Gake et al., both in our own code, with the film's dielectric constants from perturbation theory in r²SCAN, at Γ in one to three of its cells.", "known_error": "In our tests, mostly on vacancies, H and main-group guests in oxides and nitrides, a site's thermodynamic level in HSE06 moved by 0.05 eV in VASP at the same structures (root mean square), by 0.2 in a cell four times as large, and by 0.2 with 60% more starts, which moved a mean of six sites by 0.1. Most hardly moved, and a few by 1 eV or more. Those starts moved HSE06's vertical levels by 0.4 eV, and formation energies in both HSE06 and r²SCAN by 0.2, apart from two sites in Si₃N₄. Where we compared them, HSE06's gaps of such cells lay from about 1.5 eV under measured ones (SiO₂ and AlN) to about 1 over (Nb₂O₅), so whether a level near an edge is in a real film's gap isn't settled.", "check_against_measurements": "In HSE06, eleven vertical levels in amorphous oxides were 0.9 eV from measured absorption, photoemission and detrapping energies (root mean square), which misses our bar of 0.6, though an absorption also has the attraction that these leave out. The error in a change was 1.2 eV, against 2.1 for predicting none. HSE06's thermodynamic levels in two silicate glasses failed against redox potentials in melts: under 80% of pairs were in order, and changes were worse than predicting none. A melt compensates each charge and these cells don't, and the errors follow the defect's charge, by about 1 eV for each unit.", "definitions": "A level is the Fermi level at which two relaxed charges are equal in energy, whatever barrier lies between them. A vertical level keeps the atoms of its first charge, and has no attraction between electron and hole. Each method's edges are its own highest filled and lowest empty levels of the same cell with nothing added. They can be tail states, and they and the film's own traps can lie on the miscoordinated atoms that a fast quench leaves. U is the level at which a charge gains an electron less that at which it loses one. It is given only at sites where every carrier is on or beside the defect, and the spin on the W changes in both steps with no bond between anions made or broken, so its mean needn't be the difference of the mean levels. A carrier counts as spread if under about half of it lies in a sphere of 15 atoms' volume. So small a cell can't hold a shallow, hydrogen-like state. A state with no unpaired electron is spin-restricted. Each method has its own state of each charge, which is the lowest that it found, except that one with a spread carrier has to be 0.7 eV lower to count, and one with a carrier trapped elsewhere 0.5 eV. Charges that weren't tried can be lower, as the film itself can trap further carriers. A bond is any contact within 0.45 Å of the covalent radii's sum that no third atom bridges at over 80°. Formation energies have the Fermi level at the method's own valence edge, and exchange atoms with bcc W and hcp Hf. They leave out what the glass itself gained, where undoing the defect shows a gain. If the W held all the change, its formal valence would be the charge plus 4. An atom's spin or share is that in its Voronoi cell.", "charges_tried": ["+2", "+1", "0", "−1"], "site": "4 of 6", "place_angstrom": [3.02, 6.62, 5.92], "bonds_of_the_Hf_that_was_there_in_r2scan": "O at 2.06, O at 2.08, O at 2.12, O at 2.12, O at 2.15, O at 2.23, O at 2.28 Å", "the_host_cells_atoms_by_number_of_bonds_in_r2scan": {"Hf": {"5": 1, "6": 12, "7": 23}, "O": {"2": 1, "3": 48, "4": 23}}, "structure_before_relaxing_made_from_the_r2scan_host": {"lattice_angstrom": [[10.731, 0.354, -0.204], [0.352, 11.184, -0.263], [-0.196, -0.263, 11.079]], "positions_angstrom": {"Hf1": [8.15, 4.39, 10.36], "Hf2": [6.52, 8.17, 0.96], "Hf3": [5.05, 9.75, 4.28], "Hf4": [5.68, 4.62, 1.51], "Hf5": [9.13, 2.59, 6.93], "Hf6": [9.93, 0.0, 9.22], "Hf7": [9.82, 0.9, 3.98], "Hf8": [9.76, 9.43, 1.29], "Hf9": [4.0, 7.22, 2.78], "Hf10": [4.37, 0.43, 7.4], "Hf11": [1.1, 4.89, 3.71], "Hf12": [6.21, 9.71, 9.57], "Hf13": [2.88, 9.16, 7.96], "Hf14": [6.88, 1.65, 9.15], "Hf15": [8.8, 4.62, 2.67], "Hf16": [0.75, 5.02, 8.54], "Hf17": [2.84, 2.95, 1.49], "Hf18": [4.22, 3.53, 9.6], "Hf19": [8.93, 1.56, 1.19], "Hf20": [5.09, 0.73, 1.25], "Hf21": [7.72, 10.66, 6.11], "Hf22": [0.79, 6.07, 0.69], "Hf23": [1.5, 8.84, 3.81], "Hf24": [3.48, 6.77, 10.52], "Hf25": [1.32, 0.41, 6.57], "Hf26": [8.81, 7.66, 9.38], "Hf27": [3.44, 3.35, 5.3], "Hf28": [8.58, 8.11, 4.08], "Hf29": [6.67, 1.88, 3.67], "Hf30": [6.2, 4.93, 4.94], "Hf31": [9.03, 5.56, 6.01], "Hf32": [1.25, 0.03, 1.23], "Hf33": [10.7, 8.42, 6.75], "Hf34": [1.67, 1.64, 9.66], "Hf35": [5.88, 6.75, 8.15], "O36": [5.63, 9.95, 0.49], "O37": [5.1, 6.67, 1.01], "O38": [7.47, 6.11, 9.5], "O39": [10.81, 1.42, 2.28], "O40": [2.19, 3.48, 8.79], "O41": [7.95, 0.95, 5.09], "O42": [9.07, 11.05, 2.36], "O43": [10.54, 1.93, 5.62], "O44": [8.76, 2.49, 3.21], "O45": [7.03, 6.04, 6.59], "O46": [2.13, 6.72, 3.82], "O47": [0.91, 9.97, 7.49], "O48": [4.83, 2.74, 2.04], "O49": [7.5, 5.55, 1.09], "O50": [7.88, 6.13, 4.14], "O51": [3.53, 10.28, 5.97], "O52": [2.49, 0.38, 8.3], "O53": [5.38, 7.78, 9.98], "O54": [5.5, 0.1, 5.78], "O55": [1.67, 4.58, 1.75], "O56": [1.22, 2.21, 0.44], "O57": [6.34, -0.13, 8.14], "O58": [2.55, 7.16, 1.2], "O59": [5.06, 2.26, 8.2], "O60": [8.18, 8.28, 2.1], "O61": [4.12, 7.58, 7.42], "O62": [6.98, 1.55, 1.65], "O63": [10.22, 4.3, 7.11], "O64": [2.44, 3.2, 3.6], "O65": [2.91, 1.73, 6.24], "O66": [9.73, 9.28, 8.5], "O67": [1.78, 5.71, 10.11], "O68": [10.23, 11.03, 0.0], "O69": [3.05, 0.75, 1.72], "O70": [9.72, 6.76, 7.74], "O71": [7.91, 3.78, 5.74], "O72": [10.1, 5.19, 10.02], "O73": [3.5, 1.85, 10.62], "O74": [8.49, 0.78, 7.7], "O75": [9.36, 9.54, 5.64], "O76": [4.84, 5.41, 3.28], "O77": [4.58, 10.01, 8.48], "O78": [1.73, 8.3, 5.84], "O79": [1.09, 10.66, 4.57], "O80": [3.34, 9.27, 3.18], "O81": [6.86, 3.97, 3.11], "O82": [3.91, 4.5, 0.41], "O83": [5.89, 0.49, 10.49], "O84": [5.64, 8.46, 2.71], "O85": [1.08, 9.51, 1.84], "O86": [5.39, 2.95, 4.89], "O87": [10.1, 4.61, 4.29], "O88": [6.19, 3.38, 10.49], "O89": [7.15, 8.39, 8.21], "O90": [10.33, 7.99, -0.09], "O91": [2.65, 8.36, 9.71], "O92": [4.42, 7.64, 4.81], "O93": [6.98, 9.12, 4.89], "O94": [10.78, 1.75, 8.21], "O95": [1.06, -0.29, 10.27], "O96": [4.49, 5.06, 6.08], "O97": [8.91, 12.51, 9.95], "O98": [8.02, 9.16, -0.31], "O99": [4.52, 5.47, 9.13], "O100": [-0.42, 8.39, 3.39], "O101": [1.52, 6.6, 7.56], "O102": [5.43, 0.21, 3.24], "O103": [2.0, 4.79, 5.6], "O104": [8.94, 3.34, 11.97], "O105": [10.29, 6.02, 2.15], "O106": [8.04, 3.32, 8.59], "O107": [10.03, 7.14, 5.25], "W108": [3.02, 6.62, 5.92]}}, "gap_in_hse06_ev": 5.55, "gap_in_r2scan_ev": 4.42, "levels": [{"charges": "+2/+1", "above_valence_edge_in_hse06_ev": 2.71, "below_conduction_edge_in_hse06_ev": 2.84, "above_valence_edge_in_r2scan_ev": 2.1}, {"charges": "+1/0", "above_valence_edge_in_hse06_ev": 3.56, "below_conduction_edge_in_hse06_ev": 1.99, "above_valence_edge_in_r2scan_ev": 2.86}, {"charges": "0/−1", "above_valence_edge_in_hse06_ev": 4.54, "below_conduction_edge_in_hse06_ev": 1.01, "above_valence_edge_in_r2scan_ev": 3.73}], "vertical_levels": [{"from_charge": "+2", "to_charge": "+1", "above_valence_edge_in_hse06_ev": 3.62, "below_conduction_edge_in_hse06_ev": 1.93}, {"from_charge": "+1", "to_charge": "+2", "above_valence_edge_in_hse06_ev": 1.79, "below_conduction_edge_in_hse06_ev": 3.76}, {"from_charge": "+1", "to_charge": "0", "above_valence_edge_in_hse06_ev": 4.58, "below_conduction_edge_in_hse06_ev": 0.97}, {"from_charge": "0", "to_charge": "+1", "above_valence_edge_in_hse06_ev": 2.38, "below_conduction_edge_in_hse06_ev": 3.17}, {"from_charge": "−1", "to_charge": "0", "above_valence_edge_in_hse06_ev": 3.15, "below_conduction_edge_in_hse06_ev": 2.4}], "u_by_charge_in_hse06_ev": {"+1": 0.85, "0": 0.98}, "states_in_hse06": [{"charge": "+2", "unpaired_electrons": 0, "lowest_of_the_charges_tried_at_fermi_levels": "below 2.71 eV", "formation_energy_in_r2scan_ev": 1.07, "correction_included_in_hse06_ev": 0.21, "bonds_of_the_added_W": "O at 1.80, O at 1.91, O at 1.94, O at 1.99, O at 2.05, O at 2.10, O at 2.24 Å", "unpaired_electrons_tried_in_either_method": [0], "starts": {"HSE06": 1, "r²SCAN": 6}, "largest_force_ev_per_angstrom": 0.033, "relaxed_positions_of_atoms_that_moved_over_0.15_angstrom": {"Hf3": [5.09, 9.97, 4.15], "O61": [3.99, 7.38, 7.34], "O77": [4.66, 9.87, 8.31], "O78": [1.86, 8.21, 5.9], "O92": [4.24, 7.39, 4.91], "O101": [1.55, 6.48, 7.45]}}, {"charge": "+1", "unpaired_electrons": 1, "carriers": "on or beside the defect", "lowest_of_the_charges_tried_at_fermi_levels": "above 2.71 eV and below 3.56 eV", "formation_energy_in_r2scan_ev": 3.17, "correction_included_in_hse06_ev": 0.01, "bonds_of_the_added_W": "O at 1.83, O at 1.98, O at 2.02, O at 2.04, O at 2.09, O at 2.18, O at 2.28 Å", "atoms_with_most_spin": [{"atom": "W108", "spin": 0.74}], "unpaired_electrons_tried_in_either_method": [1], "starts": {"HSE06": 1, "r²SCAN": 8}, "largest_force_ev_per_angstrom": 0.046, "relaxed_positions_of_atoms_that_moved_over_0.15_angstrom": {"Hf3": [5.07, 9.92, 4.17], "O77": [4.63, 9.92, 8.36], "O92": [4.27, 7.51, 4.88]}}, {"charge": "0", "unpaired_electrons": 2, "carriers": "on or beside the defect", "lowest_of_the_charges_tried_at_fermi_levels": "above 3.56 eV and below 4.54 eV", "formation_energy_in_r2scan_ev": 6.03, "bonds_of_the_added_W": "O at 2.01, O at 2.04, O at 2.06, O at 2.11, O at 2.11, O at 2.20, O at 2.24 Å", "atoms_with_most_spin": [{"atom": "W108", "spin": 1.49}], "other_minima": [{"uncorrected_energy_over_this_in_hse06_ev": 0.35, "unpaired_electrons": 0}], "unpaired_electrons_tried_in_either_method": [0, 2], "starts": {"HSE06": 2, "r²SCAN": 14}, "largest_force_ev_per_angstrom": 0.025, "relaxed_positions_of_atoms_that_moved_over_0.15_angstrom": {"Hf3": [5.13, 9.96, 4.16], "Hf13": [2.91, 9.1, 7.82], "Hf30": [5.93, 5.19, 4.84], "O54": [5.55, 0.25, 5.75], "O61": [4.12, 7.48, 7.3], "O76": [4.66, 5.25, 3.1], "O80": [3.39, 9.13, 3.41], "O92": [4.66, 7.01, 4.8], "O96": [4.37, 4.94, 6.2]}}, {"charge": "−1", "unpaired_electrons": 1, "carriers": "on or beside the defect", "lowest_of_the_charges_tried_at_fermi_levels": "above 4.54 eV", "formation_energy_in_r2scan_ev": 9.76, "correction_included_in_hse06_ev": 0.15, "bonds_of_the_added_W": "O at 1.95, O at 2.06, O at 2.15, O at 2.19, O at 2.20, O at 2.25, O at 2.25 Å", "atoms_with_most_spin": [{"atom": "W108", "spin": 0.76}], "other_minima": [{"uncorrected_energy_over_this_in_hse06_ev": 0.28, "unpaired_electrons": 3, "carriers": "some trapped elsewhere in the film"}], "unpaired_electrons_tried_in_either_method": [1, 3], "starts": {"HSE06": 2, "r²SCAN": 12}, "largest_force_ev_per_angstrom": 0.023, "relaxed_positions_of_atoms_that_moved_over_0.15_angstrom": {"Hf13": [2.9, 8.85, 7.71], "Hf16": [1.13, 5.09, 8.1], "Hf22": [0.74, 5.96, 0.57], "Hf27": [3.43, 3.48, 5.45], "Hf35": [5.97, 6.63, 8.21], "O43": [10.48, 1.83, 5.72], "O52": [2.47, 0.65, 8.26], "O61": [4.34, 7.46, 7.4], "O64": [2.47, 3.43, 3.74], "O67": [1.72, 5.71, 9.96], "O70": [9.88, 6.8, 7.73], "O72": [10.04, 5.07, 10.2], "O78": [1.63, 8.37, 5.71], "O94": [10.64, 1.9, 8.42], "O101": [1.67, 6.97, 7.57], "O103": [1.91, 4.89, 6.03], "W108": [3.08, 6.8, 5.9]}}]}